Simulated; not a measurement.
{"formula": "BaAg2F4", "space_group": "I4_1/a", "property": "relaxed structure and formation energy", "method": {"name": "r²SCAN", "program": "dft", "known_error": "On oxides and halides in our tests, it missed measured formation enthalpies by 0.07 eV per atom and volumes by 1% on average. Its competing phases and elements may have used any of our builds. Put on one zero, their energies agreed within 0.13 meV per atom in nine of ten, but about one magnetic run in fifty ended in another state."}, "notes": ["A learned potential took the relaxation's first steps, and DFT finished it. No distortion of lower symmetry was looked for, except any that an order of spins or orbitals brings, so the crystal may be unstable against one.", "The hull is built from a list of measured and predicted phases of these elements, in the same method. Most of those were relaxed by a learned potential and then loosely by DFT, which in a few left the potential's cell as it was.", "In our tests the cohesive energies of 22 transition metals missed by 0.4 eV per atom on average, and a compound carries its elements' errors in proportion.", "The formation energy is relative to fcc Ag, bcc Ba and F₂ molecules.", "Our list of phases has no other structure of this formula, so none was compared.", "r²SCAN puts Cu's and Ag's filled d levels too high, so such a compound's gap is typically 1 to 2 eV too narrow, and can close."], "structure": {"origin_choice": 2, "cell": {"a": 6.485, "c": 11.709}, "sites": [["Ag", "8c", 0, 0, 0], ["Ba", "4b", 0, 0.25, 0.625], ["F", "16f", 0.1575, 0.0581, 0.8067]], "relaxed_in": "r²SCAN", "before_relaxation": {"source": "a calculated one from the Alexandria database", "space_group": "I4_1/a", "origin_choice": 2, "cell": {"a": 6.642, "c": 12.04}, "sites": [["Ag", "8c", 0, 0, 0], ["Ba", "4b", 0, 0.25, 0.625], ["F", "16f", 0.1695, 0.0544, 0.7999]]}}, "values": {"formation_energy_eV_per_atom": -2.409, "energy_above_hull_meV_per_atom": 46, "cohesive_energy_eV_per_atom": 4.02, "band_gap_eV": 2.07, "gap_is_direct": true, "least_direct_gap_eV": 2.07, "density_g_per_cm3": 5.79, "volume_Å3_per_atom": 17.58, "magnetic_order": "none", "dimensions_of_bonding": 3, "is_polar": false, "nearest_neighbours_Å": {"Ag–F": 2.19, "Ba–F": 2.67}, "neighbours": {"Ag": "4 F (2 at 2.19 and 2 at 2.51 Å, the nearest two 180° apart) [AgF₄ square, uneven bonds, angles 82 to 98°]", "Ba": "8 F at 2.67 Å [BaF₈ triangular dodecahedron]", "F": "2 Ag at 2.19 and 2.51 Å and 2 Ba at 2.67 Å"}, "shortest_distances_of_other_pairs_Å": {"Ag–Ag": 3.24, "Ag–Ba": 3.91}, "lowest_mixture_of_other_formulas": [{"formula": "AgF", "space_group": "P6_3/mmc", "share_of_atoms": 0.571, "formation_energy_eV_per_atom": -1.159, "structure_is_from": "our own calculations"}, {"formula": "BaF2", "space_group": "Fm-3m", "share_of_atoms": 0.429, "formation_energy_eV_per_atom": -4.183, "structure_is_from": "the Materials Project"}], "energy_above_that_mixture_meV_per_atom": 46}, "notes_on_the_results": {"notes": ["Through its 4 F, Ag shares edges with 2 Ba, and corners with 4 Ag (Ag–F–Ag 104°) and 4 Ba. Through its 8 F, Ba shares edges with 4 Ag and 4 Ba, and corners with 8 Ag.", "The AgF in the mixture lies 20 meV per atom below a measured form, which is in space group Fm-3m (COD 9008598).", "No moments survive from a start with parallel spins.", "The band gap is direct, at Γ."]}, "run_times": {"relaxation_and_ground_state": ["The learned potential PET-MAD, first guess at the structure, which DFT may not use (14 atoms): 19 s on 4 vCPUs (AMD EPYC).", "r²SCAN single point, 2 runs (14 atoms): 13 s (144 k-points) and 16 s (36 k-points, spin-polarised) on 4 vCPUs (AMD EPYC).", "r²SCAN relaxation (14 atoms, 36 k-points, 7 steps): 13 s on 4 vCPUs (AMD EPYC).", "r²SCAN single point with band energies, 2 runs (14 atoms, 36 k-points): 9 s (bands at 3 k-points) and 23 s (bands at 62 k-points) on 4 vCPUs (AMD EPYC).", "Together these used 6.2 vCPU-minutes."]}}